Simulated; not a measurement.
{"formula": "Na2Cu(SO4)2·2H2O", "space_group": "P2_1/c", "property": "magnetic ordering temperature, exchange couplings and magnons", "method": {"name": "r²SCAN+U (U = 3 eV on Cu) fit to collinear orders' energies, with a classical Monte Carlo", "program": "The DFT code and UppASD 6.0.2", "known_error": "Our tests had too few crystals with such spins to give its error."}, "notes": ["These values belong to the calculated collinear order, which may well not be the real one, and another order would have others.", "The couplings are from the energies of collinear orders, with the relaxed crystal held. 13 runs were made, in cells of up to 76 atoms. The k-meshes have 12 to 24 points.", "Without a U, this fit gave KCuF₃ five times its measured temperature, so with spins on Cu its temperatures may be far too high.", "The model leaves out anisotropy, which can hold a collinear order against a small gain.", "The Curie–Weiss temperature is much rougher than an ordering temperature, and can have the wrong sign where couplings compete.", "A coupling's neighbours are the number of such pairs that an atom of its first site has, on average.", "With the same couplings, quantum spins S would have mean-field and Curie–Weiss temperatures (S + 1)/S times as large as these classical ones.", "With a U the couplings and magnons may still be too strong. Classical spins order too low, which can hide that in the temperature.", "The remaining notes are on the crystal's structure and ground state.", "In our tests on ten oxides and oxychlorides of divalent Cu, the gap in r²SCAN with a U missed measured ones by 0.4 eV on average, and was from 1.0 too narrow to 0.4 too wide.", "r²SCAN+U can choose the wrong magnetic order, or give one to a crystal that really has none."], "caution": "Some of these results are doubtful; see the notes after them.", "structure": {"cell": {"a": 5.76, "b": 12.604, "c": 5.529, "beta": 108.72}, "sites": [["Na", "4e", 0.4286, 0.1238, 0.7886], ["Cu", "2a", 0, 0, 0], ["H", "4e", 0.0697, 0.2006, 0.0165], ["H", "4e", 0.2942, 0.1453, 0.2162], ["S", "4e", 0.2394, 0.6182, 0.0452], ["O", "4e", 0.0023, 0.6724, 0.9861], ["O", "4e", 0.17, 0.1352, 0.0473], ["O", "4e", 0.2352, 0.5419, 0.8337], ["O", "4e", 0.295, 0.5579, 0.2863], ["O", "4e", 0.4409, 0.6939, 0.0605]], "relaxed_in": "r²SCAN+U (U = 3 eV on Cu)", "starting_structure": "a measured one from the Crystallography Open Database"}, "values": {"curie_temperature_K": null, "mean_field_temperature_K": null, "curie_weiss_temperature_K": 1.2, "model_keeps_the_order": false, "magnon_bandwidth_meV": null, "mean_spins_with_what_they_induce_μB": {"Cu": 1.0}, "chief_couplings": [{"pair": "Cu–Cu", "distance_Å": 5.53, "neighbours": 2, "J_meV": 0.13}, {"pair": "Cu–Cu", "distance_Å": 5.76, "neighbours": 2, "J_meV": 0.0}, {"pair": "Cu–Cu", "distance_Å": 6.58, "neighbours": 2, "J_meV": 0.03}, {"pair": "Cu–Cu", "distance_Å": 6.88, "neighbours": 4, "J_meV": 0.0}, {"pair": "Cu–Cu", "distance_Å": 8.39, "neighbours": 4, "J_meV": 0.0}]}, "ground_state": {"method": "r²SCAN+U", "program": "dft", "energy_above_hull_meV_per_atom": 0, "magnetic_order": "ferromagnetic", "kind_of_order_is_decided_in_this_method": false}, "notes_on_the_results": {"notes": ["They are fitted to E = −Σ J e·e over pairs of unit vectors, so a positive J favours parallel spins. There are 5 couplings, out to 8.4 Å, which take in those of longer bonds. The fit misses the energies by 0.00 meV per spin, where those energies span 0.34 meV per spin.", "All of one atom's couplings add up to: Cu +0.32 meV.", "Cooled in UppASD, the model ends in another collinear order, 0.01 meV per spin below this order. That gain is 7.0% of the cooled state's energy. In that state the Cu–Cu pairs at 6.88 Å that are parallel in this order have a mean cosine of −1.00, and the Cu–Cu pairs at 8.39 Å that are parallel in this order have a mean cosine of −1.00.", "In a classical Monte Carlo (UppASD) the cooled state orders at 0.68 K, against 1.3 K in mean field. Since that state isn't the collinear order that was calculated, neither of its temperatures is given as a value. In one direction its order has next to no stiffness, since its layers or chains are hardly coupled or since couplings cancel, and a lone layer or chain of such spins never quite orders. So the Monte Carlo's figure is only an estimate: the temperature at which the order spreads across the finite sample that was simulated, or across one of its layers. Whether and where the real crystal orders would depend on its anisotropy and on quantum fluctuations, which are left out.", "The remaining notes are on the crystal's structure and ground state.", "The magnetic order is undecided, since the lowest states are too close to rank with confidence."]}, "run_times": {"this_property": ["r²SCAN+U single point, 13 runs (spin-polarised): from 11 s (38 atoms, 24 k-points) to 34 s (76 atoms, 12 k-points) on 16 vCPUs (AMD EPYC), summing to 5.1 min.", "UppASD, classical Heisenberg Monte Carlo temperature scan with the model's ground state (2 spins and 14 couplings per cell, supercells of some thousands of spins): 21 s on 16 vCPUs (Intel Xeon).", "Together these used 87 vCPU-minutes."]}}